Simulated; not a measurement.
{"formula": "K4CeTb3S8", "space_group": "R-3m", "property": "magnetic ground state among collinear orders", "method": {"name": "r²SCAN+rVV10", "program": "our DFT code", "known_error": "On compounds of Ce, Yb and the actinides in our tests, it told rightly whether a magnet has a net moment or is an antiferromagnet in 29 of 41, and gave moments to 30 of 43 that have no magnetic order. Its competing phases and elements may have used any of our builds. Put on one zero, their energies agreed within 0.13 meV per atom in nine of ten, but about one magnetic run in fifty ended in another state."}, "notes": ["The moments are spins alone, and a site's is that within a sphere whose radius is about 0.4 of its atom's shortest bond.", "Tb is calculated as trivalent, with its 4f electrons held in the core, so their moment and levels are left out. Its PAW file is pslibrary's, regenerated with an added f projector that was set by agreement with VASP.", "r²SCAN leaves the 4f electron of trivalent Ce at the Fermi level, which can make an insulator a metal. A partly filled 4f shell has several states in r²SCAN, and a calculation can end in one that is up to 0.1 eV per atom above the lowest.", "Beside the open 4f shell of trivalent Ce, Eu or Yb, the gap in r²SCAN+rVV10 usually opens at the 4f levels, and was 4 to 8 times too narrow in our tests on five oxides.", "The moment on Ce is the spin alone, without the orbital moment, which opposes the spin and is usually larger."], "caution": "Some of these results are doubtful; see the notes after them.", "values": {"magnetic_order_without_the_4f_moments_of_Tb": "ferromagnetic", "kind_of_order_is_decided_in_this_method": false, "net_moment_without_the_4f_moments_of_Tb_μB_per_formula_unit": 1.0, "magnetisation_without_the_4f_moments_of_Tb_T": 0.028, "site_moments_without_the_4f_moments_of_Tb_μB": {"Ce": 0.99}, "list_of_orders": [{"order": "spins opposed in 2/3 of the Ce–Ce pairs at 8.17 Å and 1/3 at 8.66 Å", "energy_meV_per_magnetic_atom": -1.1}, {"order": "spins opposed in none of the Ce–Ce pairs at 8.17 Å and all at 8.66 Å", "energy_meV_per_magnetic_atom": -1.0}, {"order": "spins opposed in 2/3 of the Ce–Ce pairs at 8.17 Å and 2/3 at 8.66 Å", "energy_meV_per_magnetic_atom": -0.2}, {"order": "parallel spins", "energy_meV_per_magnetic_atom": 0}]}, "structure": {"cell": {"a": 8.166, "c": 21.801}, "sites": [["K", "3a", 0, 0, 0], ["K", "9e", 0.5, 0, 0], ["Ce", "3b", 0, 0, 0.5], ["Tb", "9d", 0.5, 0, 0.5], ["S", "6c", 0, 0, 0.2348], ["S", "18h", 0.1627, 0.8373, 0.0977]], "relaxed_in": "r²SCAN+rVV10", "starting_structure": "a calculated one from the Alexandria database"}, "ground_state": {"method": "r²SCAN+rVV10", "program": "our DFT code", "energy_above_hull_meV_per_atom": 4}, "notes_on_the_results": {"notes": ["By their coarse meshes of k-points, the list's energies can be several meV off.", "The magnetic order is undecided, since the lowest states are too close to rank with confidence. One of them has opposed spins and no net moment, and the values are for another. The spins lie 8.2 Å or more apart and hardly couple, so they would be paramagnetic at all but the lowest temperatures.", "No state is clearly lower than this one, of those found from five collinear starts. The list's distances and energies, per Ce, are from rougher runs with fewer k-points, on the structure relaxed from parallel spins. With the full k-points, and relaxed only where that promised a gain, the best other state lies 0.1 meV per Ce lower. That is so slight that parallel spins are shown by convention. The list leaves out the state without moments, which lies at +648."]}}